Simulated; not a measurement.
{"formula": "Au4SnP10", "space_group": "R3m", "property": "electric field gradients and quadrupole couplings", "method": {"name": "r²SCAN", "program": "dft", "known_error": "These runs use's own PAW data, which differ from the ground state's."}, "notes": ["The gradients are for atoms at rest. Vzz is the tensor's principal value of largest size. A coupling is the size of eQVzz/h, for the isotope's tabulated quadrupole moment Q (Stone, IAEA, INDC(NDS)-0833, 2021). A site's number counts its element's sites in the structure's order.", "Spin–orbit coupling is left out, which can move the gradients at and beside Au and Sn. In our tests it moved some heavy elements' by next to nothing, and Bi's in Bi₂Se₃ by over half.", "At Sn, P1, P2, P3 and P4, a coarser mesh of k-points may change the gradient by up to a quarter, or by 0.04 × 10²¹ V/m² where it is small."], "caution": "Some of these results are doubtful; see the notes after them.", "values": {"sites": {"Au1": {"Vzz_1e21_V_per_m2": -2.94, "asymmetry": 0.0, "Vzz_axis": "along c (towards a neighbouring P)", "isotope": "197Au", "quadrupole_coupling_size_MHz": 38.9, "highest_NQR_line_MHz": 19.5}, "Au2": {"Vzz_1e21_V_per_m2": 18.7, "asymmetry": 0.43, "Vzz_axis": "at 62° to its shortest bond (to P)", "isotope": "197Au", "quadrupole_coupling_size_MHz": 247, "highest_NQR_line_MHz": 127}, "Sn": {"Vzz_1e21_V_per_m2": -9.18, "asymmetry": 0.0}, "P1": {"Vzz_1e21_V_per_m2": -5.47, "asymmetry": 0.0}, "P2": {"Vzz_1e21_V_per_m2": -5.73, "asymmetry": 0.98}, "P3": {"Vzz_1e21_V_per_m2": -6.89, "asymmetry": 0.83}, "P4": {"Vzz_1e21_V_per_m2": -6.32, "asymmetry": 0.14}}}, "structure": {"cell": {"a": 7.433, "c": 18.408}, "sites": [["Au", "3a", 0, 0, 0], ["Au", "9b", 0.143, 0.857, 0.4637], ["Sn", "3a", 0, 0, 0.58], ["P", "3a", 0, 0, 0.1301], ["P", "9b", 0.1575, 0.8425, 0.3315], ["P", "9b", 0.1734, 0.8266, 0.8351], ["P", "9b", 0.1739, 0.8261, 0.9541]], "relaxed_in": "r²SCAN", "starting_structure": "a calculated one, made by putting other elements into a structure from the Materials Project or the Crystallography Open Database and relaxing it with the learned potential PET-OMat"}, "ground_state": {"method": "r²SCAN", "program": "dft", "energy_above_hull_meV_per_atom": 1, "magnetic_order": "none"}, "notes_on_the_results": {"notes": ["By Löwdin's projections in the DFT code, Au1's d orbitals hold 9.62 electrons, and dxy + dx²−y² − (dxz + dyz)/2 − dz² is 0.00, with z along the axis of Vzz; Au2's d orbitals hold 9.64 electrons, and dxy + dx²−y² − (dxz + dyz)/2 − dz² is −0.03, with z along the axis of Vzz. These counts move charge from anions to cations, so they compare only between sites with like neighbours, and to about 0.03 electron. A positive imbalance makes Vzz more positive, but uneven p orbitals, which aren't counted, often outweigh it.", "The gradient at Au1 and Au2 is less sure than the known error says. Those of linear gold(I) were 11 to 38% too small, and those of square-planar gold(III) up to 1.9 mm/s off, most of all where the measured one is near zero.", "Where the asymmetry is near 1, Vzz's sign and axis say little."]}, "run_times": {"this_property": ["r²SCAN single point with electric field gradients (15 atoms, 9×9×9 k-mesh): 1.8 min on 4 vCPUs (Intel Xeon).", "r²SCAN single point with electric field gradients on a coarser k-mesh as a check (15 atoms, 7×7×7 k-mesh): 85 s on 4 vCPUs (Intel Xeon).", "r²SCAN single point (15 atoms, 7×7×7 k-mesh): 17 s on 16 vCPUs (AMD EPYC).", "Together these used 17 vCPU-minutes."]}}